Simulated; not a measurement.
{"property": "adsorption energy", "adsorbate": "SiMe3(NHSiMe3)", "adsorbate_name": "hexamethyldisilazane", "adsorbate_formula": "C6H19NSi2", "surface": "bare Ta(110)", "series": ["Adsorption of trimethylsilyl compounds, Me3SiX, on bare Ta(110), changing the group X", "Adsorption of SiMe3(NHSiMe3) on the close-packed faces of bare metals, changing the metal"], "definition": "The energy of the slab with one adsorbate, less those of the relaxed clean slab and the free adsorbate, so that a negative one means binding. It has no zero-point, thermal or spin–orbit term.", "method": "Plane-wave PAW DFT, with a dipole correction and Gaussian smearing of 0.2 eV, extrapolated to none. r²SCAN+rVV10 relaxed the slabs at a cutoff of 570 eV with a shifted 3×3 mesh. rev-vdW-DF2 and vdW-DF2 each relaxed the lowest structure and its references again, with no search of its own (so a looser form may be lower in it) and with the slab scaled to its own lattice, at 510 eV (570 for vdW-DF2). The free adsorbate is in a box, at Γ with 0.01 eV of smearing, relaxed from a conformer that the learned potential OrbMol chose. The DFT code's cutoffs are the middle of a smooth edge, and its single points have its search for lower electronic states. The slab's runs have no spin.", "slab": "The slab was cut from the bulk crystal, with 4 atomic layers. The lowest 2 are held at the bulk's places. Its cell has 64 Ta, and one adsorbate on one side, which is 0.81 per nm².", "search": "The learned potential PET-MAD with D3 and another learned potential proposed poses from 240 starts and 48 further moves. DFT took a few steps in 10 trials, and went on to relax 4. The search was for the whole molecule, and didn't look for its reactions, whose products may lie much lower. Starts were put in contact, so a barrier may lie between the gas and a structure here.", "known_errors": "Against 16 measured energies of NH₃ and small organic molecules on Cu, Ag, Au and Pt, r²SCAN+rVV10 failed our check. It missed them by 0.22 eV on average (31% of their mean), always binding too strongly, and changes between like cases by 0.22 eV (42%). The other methods' errors in the energies were 11% in rev-vdW-DF2, 34% in vdW-DF2 and 55% in RPBE (4 cases). None of those adsorbates had Si. Against the RPA on its own structures, on Cu, Ru, Mo and TiN, r²SCAN+rVV10 bound molecules more strongly by 0.42 eV on average (44%, in 38 cases), and atoms and radicals by 0.45 eV (12%, in 17). rev-vdW-DF2 did so by 21% and 13%. In 70 random cases, two searches that were at least as thorough as this one differed by over 0.05 eV in five (by up to 1.2 eV, or about 50%), and in a sixth only one of them found a minimum with the molecule whole. So a lower structure is missed in a few per cent or more. In 25 cases, 1.3 to 2 times the area moved the energy by 0.02 eV on average (1%), and 0.19 at most. On ten metallic faces two more held layers moved CO's and O's energies by 0.06 eV on average (2%), and by 0.13 at most.", "adsorption_energy_eV": {"r²SCAN+rVV10": -0.89, "rev-vdW-DF2": -0.59, "vdW-DF2": -0.5}, "agreement": "The 3 functionals agree on the sign. They span 0.39 eV, or 44% of r²SCAN+rVV10's value.", "log10_of_the_desorption_rate_per_s": {"about": "Only an estimate, which takes the binding energy for the barrier. Its prefactor of 1e16 per second is assumed, and could be off by two or three powers of ten. Each 0.1 eV of error in the energy is about another, and r²SCAN+rVV10 mostly binds too strongly, so the true rate is probably higher, and may lie outside the range. A reaction may come first.", "150 °C": {"r²SCAN+rVV10": 5, "range_over_the_functionals": [5, 10]}, "300 °C": {"r²SCAN+rVV10": 8, "range_over_the_functionals": [8, 12]}}, "in_r²SCAN+rVV10": {"geometry": {"about": "A bond here is a distance within 0.4 Å of the sum of two covalent radii, or 0.3 Å with H.", "binding": "Its N is bonded to 1 Ta of the surface; 1 of its H is bonded to 1 Ta of the surface; 1 of its C is bonded to 1 Ta of the surface.", "bonds_to_the_surface": {"adsorbate N (which had bonds to 1 H and 2 Si) to surface Ta": {"ang": [2.39], "bond_index_ICOBI": [0.37]}, "adsorbate H (which had bonds to 1 C) to surface Ta": {"ang": [2.27], "bond_index_ICOBI": [0.05]}, "adsorbate C (which had bonds to 3 H and 1 Si) to surface Ta": {"ang": [2.77], "bond_index_ICOBI": [0.09]}}, "height_of_its_lowest_C_over_the_outermost_Ta_ang": 2.76, "its_most_changed_bonds_free_and_adsorbed_ang": {"Si–N": [[1.732, 1.822], [1.732, 1.813]], "N–H": [[1.01, 1.031]], "C–H": [[1.093, 1.113], [1.092, 1.106], [1.093, 1.106], [1.092, 1.099]]}, "angles_free_and_adsorbed_deg": {"at its bonded N": [[114.5, 114.5, 131.0], [105.8, 106.5, 111.5]]}, "largest_move_in_the_slab_but_for_H_ang": {"Ta": 0.41}, "shortest_distance_to_its_periodic_images_ang": 3.99}, "parts_of_the_energy_eV": {"straining_the_slab": 0.52, "straining_the_adsorbate": 0.61, "between_its_periodic_images_without_the_slab": -0.01, "joining_the_two_in_those_shapes": -2.01}, "rVV10's_term_within_the_whole_eV": -0.77, "bader_charges_e": {"net_on_the_adsorbate's_atoms": -0.2, "at_its_closest_bonds_before_and_after": {"adsorbate N (which had bonds to 1 H and 2 Si)": [-1.99, -1.96], "adsorbate H (which had bonds to 1 C)": [0.0, -0.02], "adsorbate C (which had bonds to 3 H and 1 Si)": [-0.73, -0.84], "surface Ta": [-0.13, 0.2]}}, "dipole_of_the_free_adsorbate_debye": 0.47, "work_function_clean_and_covered_eV": [4.98, 3.38], "d_band_centre_of_the_clean_site_from_the_fermi_level_eV": {"Ta": 1.24}, "other_relaxed_structures": [{"binding": "Its N is bonded to 1 Ta of the surface; 1 of its C is bonded to 1 Ta of the surface; 1 of its H is bonded to 1 Ta of the surface.", "closest_bonds": ["adsorbate N (which had bonds to 1 H and 2 Si) to surface Ta, 2.40 Å", "adsorbate C (which had bonds to 3 H and 1 Si) to surface Ta, 2.70 Å"], "energy_from_the_same_zero_eV": -0.87}, {"binding": "1 of its H is bonded to 1 Ta of the surface; 1 of its C is bonded to 1 Ta of the surface.", "closest_bonds": ["adsorbate H (which had bonds to 1 C) to surface Ta, 2.22 Å", "adsorbate C (which had bonds to 3 H and 1 Si) to surface Ta, 2.71 Å"], "energy_from_the_same_zero_eV": -0.75}], "structure": {"about": "In Å, from the slab's nearest atom, with z along the outward normal.", "cell_ang": [[11.41, 0.0, 0.0], [-3.803, 10.757, 0.0], [0.0, 0.0, 31.0]], "adsorbate": ["Si 4.29 -0.71 3.61", "C 4.16 -2.55 3.35", "H 3.39 -2.83 2.62", "H 5.11 -2.96 3.00", "H 3.91 -3.07 4.28", "C 5.93 0.01 3.10", "H 6.37 -0.43 2.19", "H 6.66 -0.22 3.88", "H 5.91 1.10 2.99", "C 4.26 -0.36 5.45", "H 3.35 -0.64 5.99", "H 4.48 0.69 5.67", "H 5.08 -0.95 5.88", "C 1.11 -1.59 4.37", "Si 1.40 0.12 3.71", "C 1.51 1.49 4.98", "C -0.12 0.53 2.72", "N 2.93 0.13 2.73", "H 1.03 -2.30 3.54", "H 0.14 -1.59 4.88", "H 1.85 -1.97 5.07", "H 2.34 1.42 5.68", "H 1.59 2.45 4.45", "H 0.58 1.52 5.55", "H -0.94 0.84 3.37", "H -0.50 -0.36 2.18", "H 0.07 1.39 2.04", "H 3.22 1.12 2.65"], "nearest_atoms_of_the_slab": ["Ta 0.00 0.00 0.00", "Ta 2.87 0.00 0.35", "Ta 5.71 0.04 -0.07", "Ta 3.82 -2.67 -0.07", "Ta -0.99 2.77 -0.08", "Ta 1.95 2.67 -0.12", "Ta 8.55 0.02 -0.09", "Ta 6.72 -2.71 -0.08", "Ta -1.88 -2.66 -0.06", "Ta 4.77 2.72 -0.08", "Ta 0.96 -2.65 -0.08", "Ta 7.60 2.73 -0.07"]}}, "as_the_other_functionals_relaxed_it": {"rev-vdW-DF2": {"lattice_longer_by_percent": 0.2, "binding": "Its N is bonded to 1 Ta of the surface; 1 of its H is bonded to 1 Ta of the surface.", "bond_from_its_N_to_Ta_ang": 2.42}, "vdW-DF2": {"lattice_longer_by_percent": 2.7, "binding": "No atom of it is within bonding distance of the surface, and it has no ordinary hydrogen bond.", "distance_from_its_H_to_Ta_ang": 3.05}}, "orbital_levels_from_the_vacuum_eV": {"about": "An empty level within 1.2 eV of the vacuum is left out.", "r²SCAN+rVV10": {"free_adsorbate": {"highest_filled": -5.75}}}, "runs_below": "They are those on the slab with its adsorbate, and any that ran out of memory. The references' had like inputs, and are left out with their warnings. The first steps were stopped after six on purpose, which the DFT code can call a failure.", "run_times": ["run in the DFT code that needed more memory, 16 runs: 43 to 841 s each on 8 vCPUs (AMD EPYC, Intel Xeon).", "relaxations with a learned potential, and not DFT (92 atoms): 44 s on one shared H100.", "search for poses with the learned potential PET-MAD-S 1.6.0 and D3 (92 atoms): 1,571 s on 16 vCPUs (AMD EPYC).", "r²SCAN+rVV10 first steps from several poses in the DFT code, 3 runs (92 atoms): 1,358 to 7,763 s each on 16 vCPUs (AMD EPYC, Intel Xeon).", "r²SCAN+rVV10 relaxation, 5 runs (92 atoms): 584 to 6,096 s each on 16 vCPUs (AMD EPYC, Intel Xeon).", "r²SCAN+rVV10 single point, 3 runs (92 atoms): 574 to 1,139 s each on 16 vCPUs (AMD EPYC, Intel Xeon).", "rev-vdW-DF2 relaxation (92 atoms): 1,532 s on 16 vCPUs (Intel Xeon).", "rev-vdW-DF2 single point (92 atoms): 371 s on 16 vCPUs (Intel Xeon).", "vdW-DF2 relaxation (92 atoms): 1,664 s on 16 vCPUs (AMD EPYC).", "vdW-DF2 single point (92 atoms): 309 s on 16 vCPUs (Intel Xeon)."]}